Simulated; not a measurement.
{"formula": "SrNi2S3", "space_group": "P4_12_12", "property": "electric field gradients and quadrupole couplings", "method": {"name": "r²SCAN", "program": "our DFT code", "known_error": "In our tests on 74 crystals, 83 quadrupole couplings of various elements lay typically 10% from the measured ones, and within 25% four times in five, though small ones can be far off."}, "notes": ["The gradients are for atoms at rest. Vzz is the tensor's principal value of largest size. A coupling is the size of eQVzz/h, for the isotope's tabulated quadrupole moment Q (Stone, IAEA, INDC(NDS)-0833, 2021). A site's number counts its element's sites in the structure's order.", "The gradient at Ni is less sure than the known error says. In our repeats of gradients over 0.3 × 10²¹ V/m² that passed our other checks, our DFT code's and VASP's sizes differed by over a quarter at 17 of 48 sites of Ni and 12 of 44 of Ir, against 4% of all others."], "values": {"sites": {"Sr": {"Vzz_1e21_V_per_m2": -3.42, "asymmetry": 0.43, "isotope": "87Sr", "quadrupole_coupling_size_MHz": 25.2, "highest_NQR_line_MHz": 4.14}, "Ni": {"Vzz_1e21_V_per_m2": -9.59, "asymmetry": 0.55, "isotope": "61Ni", "quadrupole_coupling_size_MHz": 37.6, "highest_NQR_line_MHz": 19.7}, "S1": {"Vzz_1e21_V_per_m2": 3.85, "asymmetry": 0.15, "Vzz_axis": "along c", "isotope": "33S", "quadrupole_coupling_size_MHz": 6.47, "highest_NQR_line_MHz": 3.25}, "S2": {"Vzz_1e21_V_per_m2": -4.61, "asymmetry": 0.06, "Vzz_axis": "at 83° to its shortest bond (to Ni)", "isotope": "33S", "quadrupole_coupling_size_MHz": 7.74, "highest_NQR_line_MHz": 3.87}}}, "structure": {"cell": {"a": 6.4, "c": 11.767}, "sites": [["Sr", "4a", 0.2028, 0.2028, 0], ["Ni", "8b", 0.0021, 0.2502, 0.3754], ["S", "4a", 0.7475, 0.7475, 0], ["S", "8b", 0.1927, 0.2516, 0.7476]], "relaxed_in": "r²SCAN", "starting_structure": "a guess, made by putting other elements into a known structure and scaling its cell"}, "ground_state": {"method": "r²SCAN", "program": "our DFT code", "energy_above_hull_meV_per_atom": 83, "magnetic_order": "none"}, "notes_on_the_results": {"notes": ["By Löwdin's projections, S1's p orbital along the axis of Vzz holds 1.46 electrons, and the two across it 1.56 each on average; S2's p orbital along the axis of Vzz holds 1.71 electrons, and the two across it 1.53 each on average. These counts move charge from anions to cations, so they compare only between sites with like neighbours, and to about 0.03 electron. In our tests an imbalance of under 0.2 electron followed the gradient poorly.", "The remaining notes are on the crystal's structure and ground state.", "At its size, the gap in r²SCAN is typically 20 to 40% too narrow, by our tests, and can be under half the real one."]}, "run_times": {"this_property": ["Our DFT code, r²SCAN single point with electric field gradients (24 atoms, 96 k-points): 44 s on 4 vCPUs (AMD EPYC).", "Our DFT code, r²SCAN single point (24 atoms, 96 k-points): 91 s on 4 vCPUs (AMD EPYC).", "Together these used 9.0 vCPU-minutes."]}}